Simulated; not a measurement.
{"formula": "Y3Co2Ge4", "space_group": "C2/m", "property": "plasma frequency and Fermi velocity", "method": {"name": "r²SCAN", "program": "The DFT code and BoltzTraP2 26.3.1", "known_error": "In our tests on 28 metals, its plasma frequencies missed the measured ones by 13% in the median and were mostly too high, most of all in the magnets Fe and FeSn, at 1.7 and 2.6 times the measured."}, "notes": ["BoltzTraP2 interpolated the bands from 2528 irreducible k-points. The sums over the Fermi surface are at 300 K, without spin–orbit coupling, averaged over magnetic domains. The plasma frequency is Drude's, unscreened. All electrons are taken to have one mean free path λ, which isn't calculated. Correlations that make electrons heavier are left out.", "These are the figures of the magnetic order that is given, and can change much with that order.", "The remaining notes are on the crystal's structure and ground state.", "r²SCAN puts the magnetic metals Cr, Fe and Co too low in energy beside many of their compounds, so one that has been made can seem unstable, most of all where that element is among its competing phases.", "r²SCAN can give a metal moments that are too large, or that the real one lacks, and can choose the wrong order."], "structure": {"cell": {"a": 10.63, "b": 4.159, "c": 8.05, "beta": 107.89}, "sites": [["Y", "2a", 0, 0, 0], ["Y", "4i", 0.3753, 0, 0.3081], ["Co", "4i", 0.3111, 0, 0.6339], ["Ge", "4i", 0.098, 0, 0.4007], ["Ge", "4i", 0.29, 0, 0.9206]], "relaxed_in": "r²SCAN", "starting_structure": "a calculated one from the Materials Project"}, "values": {"plasma_frequency_eV": 2.13, "rms_fermi_velocity_1e5_m_per_s": 2.68, "resistivity_times_mean_free_path_1e-16_ohm_m2": 31.8, "lowest_plasma_frequency_eV": 1.67, "highest_plasma_frequency_eV": 2.49, "resistivity_times_mean_free_path_along_best_axis_1e-16_ohm_m2": 24.6, "resistivity_times_mean_free_path_along_worst_axis_1e-16_ohm_m2": 47.1}, "ground_state": {"method": "r²SCAN", "program": "dft", "energy_above_hull_meV_per_atom": 19, "magnetic_order": "antiferromagnetic"}, "notes_on_the_results": {"notes": ["The plasma frequency is 2.49 eV at 19° from a, 2.16 along b and 1.67 at 19° from the normal to the ab plane, with a root mean square of 2.13.", "The resistivity times λ is 24.6 × 10⁻¹⁶ Ω m² at 17° from a, 30.6 along b and 47.1 at 17° from the normal to the ab plane, with a harmonic mean of 31.8."]}, "run_times": {"this_property": ["r²SCAN single point with band energies, 12 runs (18 atoms, 288 k-points, spin-polarised): from 77 s (bands at 122 k-points) to 2.5 min (bands at 505 k-points) on 16 vCPUs (AMD EPYC), summing to 24 min.", "BoltzTraP2, band interpolation and Boltzmann transport, 4 runs (18 atoms, 16 bands): from 4 s (122 irreducible k-points) to 38 s (2,528 irreducible k-points) on 4 vCPUs (AMD EPYC), summing to 53 s.", "Together these used 6.3 vCPU-hours."]}}